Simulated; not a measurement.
{"material": "amorphous P₀.₇Sc₀.₃O₂.₂ on GaN", "family": "amorphous insulators on GaN and silicon carbide", "design": {"channel": "GaN", "host": "P", "guest": "Sc", "share": 0.3, "nitrogen": 0}, "what": "one periodic stack of amorphous P₀.₇Sc₀.₃O₂.₂ and GaN(0001), with two interfaces", "formula": "Ga120Sc11H18N120O88P25", "method": "Quenched from the melt with the learned potential PET-MAD, and partly relaxed in r²SCAN with the channel's inner planes held. The barriers use this stack's line-up, HSE06 edges for the channel, and dielectric-dependent PBE0 edges for the vibrating glass. The channel is two mirrored halves, whose backs are capped with hydrogen and face each other across a gap.", "check_against_measurements": {"summary": "Barriers for holes were compared with 18 photoemission values from three groups, mostly of simple oxides on GaN. A change of insulator within one group's values was 0.63 eV off, against 1.03 eV for predicting no change, but among the metal oxides alone it was hardly better than predicting no change. Barriers for electrons failed the same check (1.6 eV off, no better than no change), and oxynitrides, the interface's own dipole and the other properties are unchecked.", "properties": {"barrier for holes": {"bar": "missed, with an error in a change of 0.63 eV, where 0.5 was allowed and predicting no change gives 1.03", "least_change_taken_as_resolved": "0.65 eV"}}, "failed": {"barrier for electrons": "an error in a change of 1.63 eV, against a bar of 0.50 and 1.60 for predicting no change"}}, "known_limit": "Against 12 measured cases on GaN and SiC, ten of this method's conduction edges were within about 0.8 eV, as often high as low. MgO's was about 3 eV too low, and that of an oxide of Al and Ti 1.5 eV too high. So a change in the barrier for electrons between insulators was no better than predicting none.", "caveats": ["By our own rule, a cell is partly crystallised if its cations' strongest Bragg peak is over half a perfect crystal's. Glassy ones have 0.15 to 0.4 of it, and some lie between.", "The hybrid's gaps of these glasses can miss those of real films by about 2 eV either way. Silica's is 9.9 eV against a measured 8.9 (Afanas'ev and Stesmans, 2000), and MgO's barriers on GaN are 2.3 eV for holes and 0.1 for electrons, against a measured 1.2 and 2.8 (Supardan and colleagues, 2019)."], "quench_ps": 14.1, "partly_crystallised": false, "strongest_bragg_peak_of_the_cations": 0.214, "barriers_ev": {"electrons": 4.492, "holes": 1.433}, "r2scan_gap_at_one_k_point_ev": 1.855, "largest_force_left_ev_angstrom": 0.127, "structure_from_learned_potential": {"lattice_angstrom": [[9.567, 5.524, 0.0], [-9.567, 5.524, 0.0], [0.0, 0.0, 47.448]], "sites_fractional": [["Ga", 0.0091, 0.5044, 0.5916], ["Ga", 0.1672, 0.835, 0.5865], ["Ga", 0.0041, 0.0007, 0.5896], ["Ga", 0.1742, 0.3385, 0.5899], ["Ga", 0.3377, 0.6668, 0.5896], ["Ga", 0.3372, 0.1637, 0.5912], ["Ga", 0.5052, 0.5008, 0.5888], ["Ga", 0.6732, 0.838, 0.5909], ["Ga", 0.503, 0.0017, 0.5949], ["Ga", 0.6728, 0.3305, 0.5923], ["Ga", 0.839, 0.6749, 0.5923], ["Ga", 0.8395, 0.1703, 0.5887], ["N", 0.1733, 0.6697, 0.5767], ["N", 0.3407, 0.0023, 0.5764], ["N", 0.1717, 0.1688, 0.5786], ["N", 0.3392, 0.5024, 0.5757], ["N", 0.5053, 0.8376, 0.5795], ["N", 0.5057, 0.3321, 0.5789], ["N", 0.6709, 0.6695, 0.5779], ["N", 0.8375, 0.0029, 0.5767], ["N", 0.6676, 0.1648, 0.5772], ["N", 0.8384, 0.5046, 0.5805], ["N", 0.9974, 0.8335, 0.5752], ["N", 0.0082, 0.3388, 0.5772], ["Ga", 0.1675, 0.6666, 0.5358], ["Ga", 0.3358, 0.0011, 0.5361], ["Ga", 0.1675, 0.1668, 0.5366], ["Ga", 0.3339, 0.5004, 0.5355], ["Ga", 0.501, 0.8353, 0.5373], ["Ga", 0.5008, 0.3324, 0.5369], ["Ga", 0.6677, 0.6675, 0.5365], ["Ga", 0.8336, 0.0003, 0.536], ["Ga", 0.6655, 0.1656, 0.5367], ["Ga", 0.8339, 0.5008, 0.5375], ["Ga", 0.9987, 0.833, 0.5353], ["Ga", 0.0013, 0.3344, 0.5362], ["N", 0.0, 0.5, 0.5231], ["N", 0.1667, 0.8333, 0.5231], ["N", 0.0, 0.0, 0.5231], ["N", 0.1667, 0.3333, 0.5231], ["N", 0.3333, 0.6667, 0.5231], ["N", 0.3333, 0.1667, 0.5231], ["N", 0.5, 0.5, 0.5231], ["N", 0.6667, 0.8333, 0.5231], ["N", 0.5, 0.0, 0.5231], ["N", 0.6667, 0.3333, 0.5231], ["N", 0.8333, 0.6667, 0.5231], ["N", 0.8333, 0.1667, 0.5231], ["Ga", 0.0, 0.5, 0.4819], ["Ga", 0.1667, 0.8333, 0.4819], ["Ga", 0.0, 0.0, 0.4819], ["Ga", 0.1667, 0.3333, 0.4819], ["Ga", 0.3333, 0.6667, 0.4819], ["Ga", 0.3333, 0.1667, 0.4819], ["Ga", 0.5, 0.5, 0.4819], ["Ga", 0.6667, 0.8333, 0.4819], ["Ga", 0.5, 0.0, 0.4819], ["Ga", 0.6667, 0.3333, 0.4819], ["Ga", 0.8333, 0.6667, 0.4819], ["Ga", 0.8333, 0.1667, 0.4819], ["N", 0.1667, 0.6667, 0.4684], ["N", 0.3333, 1.0, 0.4684], ["N", 0.1667, 0.1667, 0.4684], ["N", 0.3333, 0.5, 0.4684], ["N", 0.5, 0.8333, 0.4684], ["N", 0.5, 0.3333, 0.4684], ["N", 0.6667, 0.6667, 0.4684], ["N", 0.8333, 1.0, 0.4684], ["N", 0.6667, 0.1667, 0.4684], ["N", 0.8333, 0.5, 0.4684], ["N", 0.0, 0.8333, 0.4684], ["N", 1.0, 0.3333, 0.4684], ["Ga", 0.1667, 0.6667, 0.4271], ["Ga", 0.3333, 1.0, 0.4271], ["Ga", 0.1667, 0.1667, 0.4271], ["Ga", 0.3333, 0.5, 0.4271], ["Ga", 0.5, 0.8333, 0.4271], ["Ga", 0.5, 0.3333, 0.4271], ["Ga", 0.6667, 0.6667, 0.4271], ["Ga", 0.8333, 1.0, 0.4271], ["Ga", 0.6667, 0.1667, 0.4271], ["Ga", 0.8333, 0.5, 0.4271], ["Ga", 0.0, 0.8333, 0.4271], ["Ga", 1.0, 0.3333, 0.4271], ["N", 0.0, 0.5, 0.4136], ["N", 0.1667, 0.8333, 0.4136], ["N", 0.0, 0.0, 0.4136], ["N", 0.1667, 0.3333, 0.4136], ["N", 0.3333, 0.6667, 0.4136], ["N", 0.3333, 0.1667, 0.4136], ["N", 0.5, 0.5, 0.4136], ["N", 0.6667, 0.8333, 0.4136], ["N", 0.5, 0.0, 0.4136], ["N", 0.6667, 0.3333, 0.4136], ["N", 0.8333, 0.6667, 0.4136], ["N", 0.8333, 0.1667, 0.4136], ["Ga", 0.0, 0.5, 0.3724], ["Ga", 0.1667, 0.8333, 0.3724], ["Ga", 0.0, 0.0, 0.3724], ["Ga", 0.1667, 0.3333, 0.3724], ["Ga", 0.3333, 0.6667, 0.3724], ["Ga", 0.3333, 0.1667, 0.3724], ["Ga", 0.5, 0.5, 0.3724], ["Ga", 0.6667, 0.8333, 0.3724], ["Ga", 0.5, 0.0, 0.3724], ["Ga", 0.6667, 0.3333, 0.3724], ["Ga", 0.8333, 0.6667, 0.3724], ["Ga", 0.8333, 0.1667, 0.3724], ["N", 0.1667, 0.6667, 0.3589], ["N", 0.3333, 1.0, 0.3589], ["N", 0.1667, 0.1667, 0.3589], ["N", 0.3333, 0.5, 0.3589], ["N", 0.5, 0.8333, 0.3589], ["N", 0.5, 0.3333, 0.3589], ["N", 0.6667, 0.6667, 0.3589], ["N", 0.8333, 1.0, 0.3589], ["N", 0.6667, 0.1667, 0.3589], ["N", 0.8333, 0.5, 0.3589], ["N", 0.0, 0.8333, 0.3589], ["N", 1.0, 0.3333, 0.3589], ["H", 0.3333, 1.0, 0.3374], ["H", 0.1667, 0.1667, 0.3374], ["H", 0.3333, 0.5, 0.3374], ["H", 0.5, 0.8333, 0.3374], ["H", 0.6667, 0.6667, 0.3374], ["H", 0.6667, 0.1667, 0.3374], ["H", 0.8333, 0.5, 0.3374], ["H", 0.0, 0.8333, 0.3374], ["H", 1.0, 0.3333, 0.3374], ["Ga", 0.003, 0.4991, 0.9994], ["Ga", 0.1683, 0.8347, 0.9991], ["Ga", 0.9963, 0.9971, 0.001], ["Ga", 0.1659, 0.331, 0.0014], ["Ga", 0.3324, 0.6638, 0.0015], ["Ga", 0.3333, 0.1691, 0.0022], ["Ga", 0.5007, 0.5006, 0.0022], ["Ga", 0.6669, 0.8328, 0.0023], ["Ga", 0.4944, 0.9971, 0.9981], ["Ga", 0.6624, 0.3323, 0.0001], ["Ga", 0.8326, 0.6646, 0.9966], ["Ga", 0.8321, 0.1634, 0.001], ["N", 0.1663, 0.6681, 0.0136], ["N", 0.3327, 0.0015, 0.0137], ["N", 0.1632, 0.1634, 0.0137], ["N", 0.3336, 0.4978, 0.0149], ["N", 0.4984, 0.833, 0.0131], ["N", 0.5003, 0.3341, 0.0156], ["N", 0.6689, 0.6665, 0.0136], ["N", 0.8324, 0.9991, 0.0156], ["N", 0.663, 0.1638, 0.0119], ["N", 0.8341, 0.4976, 0.0118], ["N", 0.9989, 0.8302, 0.0122], ["N", 0.9972, 0.3306, 0.0139], ["Ga", 0.1663, 0.667, 0.0546], ["Ga", 0.3334, 0.9998, 0.0546], ["Ga", 0.166, 0.1662, 0.055], ["Ga", 0.3336, 0.4997, 0.0554], ["Ga", 0.4998, 0.8337, 0.0546], ["Ga", 0.5004, 0.3336, 0.0557], ["Ga", 0.6678, 0.6666, 0.0547], ["Ga", 0.8336, 0.0003, 0.0557], ["Ga", 0.6658, 0.1661, 0.054], ["Ga", 0.8337, 0.5001, 0.0537], ["Ga", 0.9997, 0.8323, 0.0539], ["Ga", 0.9994, 0.3332, 0.0548], ["N", 0.0, 0.5, 0.0682], ["N", 0.1667, 0.8333, 0.0682], ["N", 0.0, 0.0, 0.0682], ["N", 0.1667, 0.3333, 0.0682], ["N", 0.3333, 0.6667, 0.0682], ["N", 0.3333, 0.1667, 0.0682], ["N", 0.5, 0.5, 0.0682], ["N", 0.6667, 0.8333, 0.0682], ["N", 0.5, 0.0, 0.0682], ["N", 0.6667, 0.3333, 0.0682], ["N", 0.8333, 0.6667, 0.0682], ["N", 0.8333, 0.1667, 0.0682], ["Ga", 0.0, 0.5, 0.1095], ["Ga", 0.1667, 0.8333, 0.1095], ["Ga", 0.0, 0.0, 0.1095], ["Ga", 0.1667, 0.3333, 0.1095], ["Ga", 0.3333, 0.6667, 0.1095], ["Ga", 0.3333, 0.1667, 0.1095], ["Ga", 0.5, 0.5, 0.1095], ["Ga", 0.6667, 0.8333, 0.1095], ["Ga", 0.5, 0.0, 0.1095], ["Ga", 0.6667, 0.3333, 0.1095], ["Ga", 0.8333, 0.6667, 0.1095], ["Ga", 0.8333, 0.1667, 0.1095], ["N", 0.1667, 0.6667, 0.123], ["N", 0.3333, 1.0, 0.123], ["N", 0.1667, 0.1667, 0.123], ["N", 0.3333, 0.5, 0.123], ["N", 0.5, 0.8333, 0.123], ["N", 0.5, 0.3333, 0.123], ["N", 0.6667, 0.6667, 0.123], ["N", 0.8333, 1.0, 0.123], ["N", 0.6667, 0.1667, 0.123], ["N", 0.8333, 0.5, 0.123], ["N", 0.0, 0.8333, 0.123], ["N", 1.0, 0.3333, 0.123], ["Ga", 0.1667, 0.6667, 0.1642], ["Ga", 0.3333, 1.0, 0.1642], ["Ga", 0.1667, 0.1667, 0.1642], ["Ga", 0.3333, 0.5, 0.1642], ["Ga", 0.5, 0.8333, 0.1642], ["Ga", 0.5, 0.3333, 0.1642], ["Ga", 0.6667, 0.6667, 0.1642], ["Ga", 0.8333, 1.0, 0.1642], ["Ga", 0.6667, 0.1667, 0.1642], ["Ga", 0.8333, 0.5, 0.1642], ["Ga", 0.0, 0.8333, 0.1642], ["Ga", 1.0, 0.3333, 0.1642], ["N", 0.0, 0.5, 0.1777], ["N", 0.1667, 0.8333, 0.1777], ["N", 0.0, 0.0, 0.1777], ["N", 0.1667, 0.3333, 0.1777], ["N", 0.3333, 0.6667, 0.1777], ["N", 0.3333, 0.1667, 0.1777], ["N", 0.5, 0.5, 0.1777], ["N", 0.6667, 0.8333, 0.1777], ["N", 0.5, 0.0, 0.1777], ["N", 0.6667, 0.3333, 0.1777], ["N", 0.8333, 0.6667, 0.1777], ["N", 0.8333, 0.1667, 0.1777], ["Ga", 0.0, 0.5, 0.2189], ["Ga", 0.1667, 0.8333, 0.2189], ["Ga", 0.0, 0.0, 0.2189], ["Ga", 0.1667, 0.3333, 0.2189], ["Ga", 0.3333, 0.6667, 0.2189], ["Ga", 0.3333, 0.1667, 0.2189], ["Ga", 0.5, 0.5, 0.2189], ["Ga", 0.6667, 0.8333, 0.2189], ["Ga", 0.5, 0.0, 0.2189], ["Ga", 0.6667, 0.3333, 0.2189], ["Ga", 0.8333, 0.6667, 0.2189], ["Ga", 0.8333, 0.1667, 0.2189], ["N", 0.1667, 0.6667, 0.2324], ["N", 0.3333, 1.0, 0.2324], ["N", 0.1667, 0.1667, 0.2324], ["N", 0.3333, 0.5, 0.2324], ["N", 0.5, 0.8333, 0.2324], ["N", 0.5, 0.3333, 0.2324], ["N", 0.6667, 0.6667, 0.2324], ["N", 0.8333, 1.0, 0.2324], ["N", 0.6667, 0.1667, 0.2324], ["N", 0.8333, 0.5, 0.2324], ["N", 0.0, 0.8333, 0.2324], ["N", 1.0, 0.3333, 0.2324], ["H", 0.3333, 1.0, 0.2539], ["H", 0.1667, 0.1667, 0.2539], ["H", 0.3333, 0.5, 0.2539], ["H", 0.5, 0.8333, 0.2539], ["H", 0.6667, 0.6667, 0.2539], ["H", 0.6667, 0.1667, 0.2539], ["H", 0.8333, 0.5, 0.2539], ["H", 0.0, 0.8333, 0.2539], ["H", 1.0, 0.3333, 0.2539], ["O", 0.2638, 0.8754, 0.725], ["O", 0.3293, 0.0354, 0.9232], ["O", 0.6324, 0.7517, 0.7537], ["O", 0.2234, 0.3782, 0.6281], ["O", 0.6787, 0.8216, 0.8111], ["O", 0.3125, 0.491, 0.8341], ["Sc", 0.2287, 0.2977, 0.7832], ["P", 0.0833, 0.5555, 0.66], ["O", 0.0199, 0.2137, 0.713], ["O", 0.9084, 0.5372, 0.8235], ["O", 0.7092, 0.433, 0.8627], ["O", 0.7527, 0.2059, 0.6734], ["O", 0.6301, 0.4177, 0.7993], ["O", 0.2326, 0.1936, 0.8183], ["Sc", 0.4546, 0.8363, 0.6584], ["O", 0.0267, 0.4765, 0.7286], ["P", 0.2608, 0.9618, 0.6389], ["Sc", 0.4551, 0.4166, 0.7364], ["O", 0.8582, 0.2097, 0.6266], ["O", 0.8203, 0.9851, 0.9208], ["O", 0.231, 0.6814, 0.6694], ["O", 0.6866, 0.2977, 0.6304], ["O", 0.8659, 0.2857, 0.8159], ["P", 0.7359, 0.3445, 0.8845], ["Sc", 0.4067, 0.1763, 0.8926], ["O", 0.8355, 0.9061, 0.7244], ["O", 0.7771, 0.9488, 0.8715], ["Sc", 0.7408, 0.5561, 0.8311], ["P", 0.4707, 0.6051, 0.6941], ["O", 0.4803, 0.8802, 0.7422], ["O", 0.0979, 0.3608, 0.7673], ["O", 0.9842, 0.6008, 0.6721], ["O", 0.8409, 0.7259, 0.6311], ["P", 0.8454, 0.8609, 0.6404], ["O", 0.7481, 0.2388, 0.7312], ["O", 0.8249, 0.6494, 0.9589], ["Sc", 0.9143, 0.3076, 0.7033], ["O", 0.6124, 0.3228, 0.962], ["O", 0.3785, 0.6447, 0.6283], ["P", 0.4214, 0.9413, 0.7225], ["O", 0.0737, 0.3117, 0.854], ["O", 0.5141, 0.4841, 0.9629], ["O", 0.7482, 0.7411, 0.9019], ["O", 0.6326, 0.0034, 0.8321], ["O", 0.4889, 0.3516, 0.9206], ["O", 0.9614, 0.4746, 0.7782], ["O", 0.9714, 0.9923, 0.6285], ["O", 0.5945, 0.2053, 0.7738], ["P", 0.5196, 0.2732, 0.7911], ["O", 0.1084, 0.4983, 0.8197], ["O", 0.4556, 0.9712, 0.9599], ["O", 0.3131, 0.6237, 0.9636], ["O", 0.607, 0.3605, 0.7332], ["Sc", 0.42, 0.6871, 0.7612], ["O", 0.8578, 0.8848, 0.6736], ["P", 0.3603, 0.5004, 0.6387], ["O", 0.955, 0.7757, 0.7066], ["Sc", 0.3517, 0.6717, 0.902], ["Sc", 0.7269, 0.5723, 0.9257], ["O", 0.5458, 0.7413, 0.6779], ["O", 0.0782, 0.5506, 0.6275], ["O", 0.2039, 0.58, 0.8684], ["Sc", 0.8449, 0.1454, 0.8487], ["O", 0.8223, 0.1236, 0.9623], ["O", 0.4497, 0.1747, 0.8168], ["O", 0.6051, 0.0399, 0.6335], ["P", 0.3318, 0.1799, 0.8384], ["O", 0.4098, 0.3028, 0.8582], ["O", 0.4348, 0.5585, 0.8813], ["O", 0.3283, 0.1163, 0.6296], ["O", 0.2131, 0.6243, 0.7629], ["O", 0.7617, 0.0235, 0.7601], ["O", 0.5591, 0.5412, 0.7018], ["O", 0.6953, 0.8573, 0.9636], ["O", 0.8666, 0.774, 0.8238], ["O", 0.962, 0.9985, 0.9625], ["O", 0.7914, 0.4422, 0.9103], ["O", 0.5685, 0.8174, 0.9049], ["O", 0.2776, 0.2776, 0.7144], ["P", 0.8436, 0.8844, 0.8109], ["O", 0.1919, 0.8586, 0.9607], ["P", 0.3222, 0.9177, 0.9412], ["O", 0.3571, 0.9022, 0.6285], ["O", 0.2823, 0.0521, 0.8568], ["P", 0.5638, 0.8567, 0.8217], ["P", 0.6177, 0.2338, 0.7404], ["O", 0.4875, 0.4934, 0.6281], ["P", 0.8252, 0.9913, 0.9533], ["O", 0.4575, 0.8059, 0.7986], ["P", 0.9493, 0.4397, 0.8108], ["P", 0.7264, 0.1902, 0.6423], ["P", 0.1788, 0.4924, 0.9519], ["P", 0.4574, 0.5862, 0.8505], ["O", 0.3545, 0.4961, 0.6711], ["O", 0.8666, 0.8775, 0.7773], ["O", 0.0523, 0.4159, 0.6716], ["Sc", 0.1301, 0.7705, 0.6945], ["O", 0.121, 0.1387, 0.7537], ["O", 0.1261, 0.868, 0.6226], ["O", 0.4635, 0.9389, 0.6916], ["O", 0.4053, 0.2661, 0.7719], ["O", 0.2298, 0.9437, 0.6699], ["O", 0.0474, 0.4977, 0.9615], ["O", 0.3832, 0.6009, 0.7187], ["P", 0.762, 0.8935, 0.7556], ["P", 0.0837, 0.4847, 0.7581], ["O", 0.7088, 0.8541, 0.6306], ["O", 0.5946, 0.2103, 0.89], ["P", 0.7195, 0.8632, 0.8983], ["O", 0.9146, 0.0319, 0.821], ["O", 0.1703, 0.3569, 0.9631], ["P", 0.4851, 0.3373, 0.9525], ["O", 0.0776, 0.0337, 0.7039], ["O", 0.8313, 0.2914, 0.8736], ["O", 0.5663, 0.5735, 0.835], ["O", 0.1984, 0.4986, 0.9205], ["O", 0.4816, 0.1045, 0.7279], ["P", 0.1277, 0.1773, 0.723], ["O", 0.4901, 0.746, 0.8471], ["P", 0.1651, 0.4635, 0.8479], ["O", 0.3828, 0.4824, 0.7679], ["O", 0.3094, 0.8049, 0.921], ["O", 0.3477, 0.2188, 0.9642], ["P", 0.9329, 0.8962, 0.7031]]}, "structure_after_r2scan": {"lattice_angstrom": [[9.567, 5.524, 0.0], [-9.567, 5.524, 0.0], [0.0, 0.0, 47.448]], "sites_fractional": [["Ga", 0.0052, 0.5022, 0.5919], ["Ga", 0.1636, 0.8324, 0.5873], ["Ga", 0.0001, 0.9973, 0.5906], ["Ga", 0.1698, 0.3351, 0.5899], ["Ga", 0.334, 0.6644, 0.5898], ["Ga", 0.3334, 0.1605, 0.5923], ["Ga", 0.5014, 0.4984, 0.5893], ["Ga", 0.6695, 0.8352, 0.5912], ["Ga", 0.4998, 0.9991, 0.5951], ["Ga", 0.6691, 0.328, 0.5924], ["Ga", 0.8353, 0.6719, 0.5923], ["Ga", 0.8356, 0.1679, 0.5892], ["N", 0.17, 0.6676, 0.5768], ["N", 0.3376, 0.0001, 0.5769], ["N", 0.1682, 0.1654, 0.5789], ["N", 0.3358, 0.5001, 0.5758], ["N", 0.5019, 0.8349, 0.5796], ["N", 0.5015, 0.3294, 0.5792], ["N", 0.6671, 0.6667, 0.5779], ["N", 0.8345, 0.0008, 0.5771], ["N", 0.6647, 0.1629, 0.5771], ["N", 0.8349, 0.5019, 0.5803], ["N", 0.9942, 0.8315, 0.5753], ["N", 0.0044, 0.3367, 0.5774], ["Ga", 0.1672, 0.6666, 0.536], ["Ga", 0.3355, 0.0009, 0.5365], ["Ga", 0.1671, 0.1661, 0.537], ["Ga", 0.3336, 0.5002, 0.5356], ["Ga", 0.5007, 0.835, 0.5374], ["Ga", 0.5002, 0.3319, 0.5372], ["Ga", 0.6674, 0.6672, 0.5367], ["Ga", 0.8334, 0.0001, 0.5363], ["Ga", 0.6653, 0.1655, 0.5367], ["Ga", 0.8335, 0.5006, 0.5376], ["Ga", 0.9984, 0.8329, 0.5354], ["Ga", 0.0008, 0.3342, 0.5364], ["N", 0.0, 0.5, 0.5231], ["N", 0.1667, 0.8333, 0.5231], ["N", 0.0, 0.0, 0.5231], ["N", 0.1667, 0.3333, 0.5231], ["N", 0.3333, 0.6667, 0.5231], ["N", 0.3333, 0.1667, 0.5231], ["N", 0.5, 0.5, 0.5231], ["N", 0.6667, 0.8333, 0.5231], ["N", 0.5, 0.0, 0.5231], ["N", 0.6667, 0.3333, 0.5231], ["N", 0.8333, 0.6667, 0.5231], ["N", 0.8333, 0.1667, 0.5231], ["Ga", 0.0, 0.5, 0.4819], ["Ga", 0.1667, 0.8333, 0.4819], ["Ga", 0.0, 0.0, 0.4819], ["Ga", 0.1667, 0.3333, 0.4819], ["Ga", 0.3333, 0.6667, 0.4819], ["Ga", 0.3333, 0.1667, 0.4819], ["Ga", 0.5, 0.5, 0.4819], ["Ga", 0.6667, 0.8333, 0.4819], ["Ga", 0.5, 0.0, 0.4819], ["Ga", 0.6667, 0.3333, 0.4819], ["Ga", 0.8333, 0.6667, 0.4819], ["Ga", 0.8333, 0.1667, 0.4819], ["N", 0.1667, 0.6667, 0.4684], ["N", 0.3333, 1.0, 0.4684], ["N", 0.1667, 0.1667, 0.4684], ["N", 0.3333, 0.5, 0.4684], ["N", 0.5, 0.8333, 0.4684], ["N", 0.5, 0.3333, 0.4684], ["N", 0.6667, 0.6667, 0.4684], ["N", 0.8333, 1.0, 0.4684], ["N", 0.6667, 0.1667, 0.4684], ["N", 0.8333, 0.5, 0.4684], ["N", 0.0, 0.8333, 0.4684], ["N", 1.0, 0.3333, 0.4684], ["Ga", 0.1667, 0.6667, 0.4271], ["Ga", 0.3333, 1.0, 0.4271], ["Ga", 0.1667, 0.1667, 0.4271], ["Ga", 0.3333, 0.5, 0.4271], ["Ga", 0.5, 0.8333, 0.4271], ["Ga", 0.5, 0.3333, 0.4271], ["Ga", 0.6667, 0.6667, 0.4271], ["Ga", 0.8333, 1.0, 0.4271], ["Ga", 0.6667, 0.1667, 0.4271], ["Ga", 0.8333, 0.5, 0.4271], ["Ga", 0.0, 0.8333, 0.4271], ["Ga", 1.0, 0.3333, 0.4271], ["N", 0.0, 0.5, 0.4136], ["N", 0.1667, 0.8333, 0.4136], ["N", 0.0, 0.0, 0.4136], ["N", 0.1667, 0.3333, 0.4136], ["N", 0.3333, 0.6667, 0.4136], ["N", 0.3333, 0.1667, 0.4136], ["N", 0.5, 0.5, 0.4136], ["N", 0.6667, 0.8333, 0.4136], ["N", 0.5, 0.0, 0.4136], ["N", 0.6667, 0.3333, 0.4136], ["N", 0.8333, 0.6667, 0.4136], ["N", 0.8333, 0.1667, 0.4136], ["Ga", 0.0, 0.5, 0.3724], ["Ga", 0.1667, 0.8333, 0.3724], ["Ga", 0.0, 0.0, 0.3724], ["Ga", 0.1667, 0.3333, 0.3724], ["Ga", 0.3333, 0.6667, 0.3724], ["Ga", 0.3333, 0.1667, 0.3724], ["Ga", 0.5, 0.5, 0.3724], ["Ga", 0.6667, 0.8333, 0.3724], ["Ga", 0.5, 0.0, 0.3724], ["Ga", 0.6667, 0.3333, 0.3724], ["Ga", 0.8333, 0.6667, 0.3724], ["Ga", 0.8333, 0.1667, 0.3724], ["N", 0.1667, 0.6667, 0.3589], ["N", 0.3333, 1.0, 0.3589], ["N", 0.1667, 0.1667, 0.3589], ["N", 0.3333, 0.5, 0.3589], ["N", 0.5, 0.8333, 0.3589], ["N", 0.5, 0.3333, 0.3589], ["N", 0.6667, 0.6667, 0.3589], ["N", 0.8333, 1.0, 0.3589], ["N", 0.6667, 0.1667, 0.3589], ["N", 0.8333, 0.5, 0.3589], ["N", 0.0, 0.8333, 0.3589], ["N", 1.0, 0.3333, 0.3589], ["H", 0.3333, 1.0, 0.3374], ["H", 0.1667, 0.1667, 0.3374], ["H", 0.3333, 0.5, 0.3374], ["H", 0.5, 0.8333, 0.3374], ["H", 0.6667, 0.6667, 0.3374], ["H", 0.6667, 0.1667, 0.3374], ["H", 0.8333, 0.5, 0.3374], ["H", 0.0, 0.8333, 0.3374], ["H", 1.0, 0.3333, 0.3374], ["Ga", 0.0017, 0.4999, 0.9994], ["Ga", 0.1667, 0.835, 0.9995], ["Ga", 0.9948, 0.9977, 0.0007], ["Ga", 0.165, 0.3325, 0.001], ["Ga", 0.3308, 0.6643, 0.0017], ["Ga", 0.332, 0.17, 0.0023], ["Ga", 0.4999, 0.5012, 0.002], ["Ga", 0.6655, 0.8333, 0.0023], ["Ga", 0.4921, 0.9972, 0.998], ["Ga", 0.6609, 0.3325, 0.9998], ["Ga", 0.8309, 0.6647, 0.9965], ["Ga", 0.8307, 0.1639, 0.0011], ["N", 0.165, 0.6685, 0.0139], ["N", 0.3315, 0.0025, 0.0138], ["N", 0.1616, 0.1645, 0.0136], ["N", 0.3328, 0.4983, 0.0149], ["N", 0.4971, 0.8338, 0.0131], ["N", 0.4995, 0.335, 0.0157], ["N", 0.6677, 0.6672, 0.0136], ["N", 0.8313, 0.9996, 0.0157], ["N", 0.6613, 0.164, 0.0119], ["N", 0.8326, 0.4978, 0.0118], ["N", 0.9973, 0.831, 0.0122], ["N", 0.9964, 0.3312, 0.0139], ["Ga", 0.166, 0.667, 0.0547], ["Ga", 0.3333, 0.0, 0.0546], ["Ga", 0.1656, 0.1664, 0.0548], ["Ga", 0.3336, 0.4996, 0.0553], ["Ga", 0.4996, 0.8339, 0.0545], ["Ga", 0.5004, 0.3338, 0.0556], ["Ga", 0.6677, 0.6667, 0.0546], ["Ga", 0.8336, 0.0003, 0.0556], ["Ga", 0.6654, 0.1661, 0.0539], ["Ga", 0.8335, 0.5001, 0.0536], ["Ga", 0.9992, 0.8324, 0.0538], ["Ga", 0.9994, 0.3333, 0.0547], ["N", 0.0, 0.5, 0.0682], ["N", 0.1667, 0.8333, 0.0682], ["N", 0.0, 0.0, 0.0682], ["N", 0.1667, 0.3333, 0.0682], ["N", 0.3333, 0.6667, 0.0682], ["N", 0.3333, 0.1667, 0.0682], ["N", 0.5, 0.5, 0.0682], ["N", 0.6667, 0.8333, 0.0682], ["N", 0.5, 0.0, 0.0682], ["N", 0.6667, 0.3333, 0.0682], ["N", 0.8333, 0.6667, 0.0682], ["N", 0.8333, 0.1667, 0.0682], ["Ga", 0.0, 0.5, 0.1095], ["Ga", 0.1667, 0.8333, 0.1095], ["Ga", 0.0, 0.0, 0.1095], ["Ga", 0.1667, 0.3333, 0.1095], ["Ga", 0.3333, 0.6667, 0.1095], ["Ga", 0.3333, 0.1667, 0.1095], ["Ga", 0.5, 0.5, 0.1095], ["Ga", 0.6667, 0.8333, 0.1095], ["Ga", 0.5, 0.0, 0.1095], ["Ga", 0.6667, 0.3333, 0.1095], ["Ga", 0.8333, 0.6667, 0.1095], ["Ga", 0.8333, 0.1667, 0.1095], ["N", 0.1667, 0.6667, 0.123], ["N", 0.3333, 1.0, 0.123], ["N", 0.1667, 0.1667, 0.123], ["N", 0.3333, 0.5, 0.123], ["N", 0.5, 0.8333, 0.123], ["N", 0.5, 0.3333, 0.123], ["N", 0.6667, 0.6667, 0.123], ["N", 0.8333, 1.0, 0.123], ["N", 0.6667, 0.1667, 0.123], ["N", 0.8333, 0.5, 0.123], ["N", 0.0, 0.8333, 0.123], ["N", 1.0, 0.3333, 0.123], ["Ga", 0.1667, 0.6667, 0.1642], ["Ga", 0.3333, 1.0, 0.1642], ["Ga", 0.1667, 0.1667, 0.1642], ["Ga", 0.3333, 0.5, 0.1642], ["Ga", 0.5, 0.8333, 0.1642], ["Ga", 0.5, 0.3333, 0.1642], ["Ga", 0.6667, 0.6667, 0.1642], ["Ga", 0.8333, 1.0, 0.1642], ["Ga", 0.6667, 0.1667, 0.1642], ["Ga", 0.8333, 0.5, 0.1642], ["Ga", 0.0, 0.8333, 0.1642], ["Ga", 1.0, 0.3333, 0.1642], ["N", 0.0, 0.5, 0.1777], ["N", 0.1667, 0.8333, 0.1777], ["N", 0.0, 0.0, 0.1777], ["N", 0.1667, 0.3333, 0.1777], ["N", 0.3333, 0.6667, 0.1777], ["N", 0.3333, 0.1667, 0.1777], ["N", 0.5, 0.5, 0.1777], ["N", 0.6667, 0.8333, 0.1777], ["N", 0.5, 0.0, 0.1777], ["N", 0.6667, 0.3333, 0.1777], ["N", 0.8333, 0.6667, 0.1777], ["N", 0.8333, 0.1667, 0.1777], ["Ga", 0.0, 0.5, 0.2189], ["Ga", 0.1667, 0.8333, 0.2189], ["Ga", 0.0, 0.0, 0.2189], ["Ga", 0.1667, 0.3333, 0.2189], ["Ga", 0.3333, 0.6667, 0.2189], ["Ga", 0.3333, 0.1667, 0.2189], ["Ga", 0.5, 0.5, 0.2189], ["Ga", 0.6667, 0.8333, 0.2189], ["Ga", 0.5, 0.0, 0.2189], ["Ga", 0.6667, 0.3333, 0.2189], ["Ga", 0.8333, 0.6667, 0.2189], ["Ga", 0.8333, 0.1667, 0.2189], ["N", 0.1667, 0.6667, 0.2324], ["N", 0.3333, 1.0, 0.2324], ["N", 0.1667, 0.1667, 0.2324], ["N", 0.3333, 0.5, 0.2324], ["N", 0.5, 0.8333, 0.2324], ["N", 0.5, 0.3333, 0.2324], ["N", 0.6667, 0.6667, 0.2324], ["N", 0.8333, 1.0, 0.2324], ["N", 0.6667, 0.1667, 0.2324], ["N", 0.8333, 0.5, 0.2324], ["N", 0.0, 0.8333, 0.2324], ["N", 1.0, 0.3333, 0.2324], ["H", 0.3333, 1.0, 0.2539], ["H", 0.1667, 0.1667, 0.2539], ["H", 0.3333, 0.5, 0.2539], ["H", 0.5, 0.8333, 0.2539], ["H", 0.6667, 0.6667, 0.2539], ["H", 0.6667, 0.1667, 0.2539], ["H", 0.8333, 0.5, 0.2539], ["H", 0.0, 0.8333, 0.2539], ["H", 1.0, 0.3333, 0.2539], ["O", 0.2548, 0.8691, 0.7256], ["O", 0.3188, 0.0354, 0.9241], ["O", 0.6225, 0.7348, 0.7534], ["O", 0.212, 0.3728, 0.628], ["O", 0.6689, 0.8147, 0.8114], ["O", 0.3029, 0.4859, 0.8343], ["Sc", 0.2151, 0.2878, 0.7823], ["P", 0.0684, 0.551, 0.6604], ["O", 0.0112, 0.2124, 0.7125], ["O", 0.9017, 0.5363, 0.8223], ["O", 0.6939, 0.42, 0.8594], ["O", 0.7379, 0.196, 0.6734], ["O", 0.6195, 0.4248, 0.7968], ["O", 0.2232, 0.1905, 0.818], ["Sc", 0.4381, 0.8269, 0.6591], ["O", 0.0179, 0.4755, 0.7274], ["P", 0.2487, 0.9547, 0.6398], ["Sc", 0.4458, 0.4139, 0.7362], ["O", 0.8481, 0.2031, 0.6271], ["O", 0.8139, 0.9871, 0.9206], ["O", 0.2161, 0.6729, 0.6709], ["O", 0.6773, 0.2925, 0.6305], ["O", 0.8548, 0.284, 0.815], ["P", 0.7202, 0.3382, 0.8827], ["Sc", 0.392, 0.1735, 0.8926], ["O", 0.8225, 0.9048, 0.7242], ["O", 0.7699, 0.9502, 0.8714], ["Sc", 0.733, 0.5547, 0.8295], ["P", 0.4612, 0.5933, 0.6938], ["O", 0.4689, 0.8619, 0.7398], ["O", 0.0866, 0.3546, 0.7656], ["O", 0.9694, 0.5951, 0.673], ["O", 0.8321, 0.7179, 0.631], ["P", 0.8354, 0.8517, 0.6406], ["O", 0.7403, 0.2334, 0.7321], ["O", 0.8185, 0.6464, 0.9589], ["Sc", 0.9018, 0.3022, 0.7032], ["O", 0.6082, 0.3217, 0.9618], ["O", 0.3665, 0.6391, 0.6287], ["P", 0.4118, 0.9325, 0.7223], ["O", 0.0616, 0.3082, 0.8537], ["O", 0.5127, 0.4851, 0.9628], ["O", 0.7382, 0.7429, 0.9024], ["O", 0.6202, 0.9973, 0.8314], ["O", 0.4816, 0.3502, 0.9206], ["O", 0.9538, 0.4719, 0.7771], ["O", 0.9611, 0.9849, 0.6293], ["O", 0.589, 0.2074, 0.7745], ["P", 0.5112, 0.2763, 0.7905], ["O", 0.0995, 0.4926, 0.8186], ["O", 0.4496, 0.9732, 0.96], ["O", 0.311, 0.6276, 0.9638], ["O", 0.5938, 0.3503, 0.7325], ["Sc", 0.4103, 0.6766, 0.7615], ["O", 0.8442, 0.8678, 0.6738], ["P", 0.349, 0.4944, 0.6387], ["O", 0.9433, 0.7709, 0.7094], ["Sc", 0.3432, 0.676, 0.8999], ["Sc", 0.7219, 0.5749, 0.9251], ["O", 0.5294, 0.7333, 0.6791], ["O", 0.0667, 0.5549, 0.6279], ["O", 0.1913, 0.576, 0.8674], ["Sc", 0.8331, 0.1419, 0.8475], ["O", 0.8192, 0.1244, 0.9626], ["O", 0.4487, 0.1873, 0.8176], ["O", 0.5941, 0.0339, 0.633], ["P", 0.3232, 0.1805, 0.8384], ["O", 0.3907, 0.3005, 0.8593], ["O", 0.4249, 0.5579, 0.8816], ["O", 0.3173, 0.1099, 0.6306], ["O", 0.205, 0.6183, 0.7619], ["O", 0.7367, 0.0046, 0.7616], ["O", 0.5524, 0.5313, 0.6998], ["O", 0.692, 0.8583, 0.9638], ["O", 0.8603, 0.774, 0.8242], ["O", 0.9579, 0.9992, 0.9623], ["O", 0.7766, 0.4414, 0.9077], ["O", 0.561, 0.8222, 0.9048], ["O", 0.2669, 0.2698, 0.7145], ["P", 0.8341, 0.8808, 0.8104], ["O", 0.1865, 0.8557, 0.9612], ["P", 0.3157, 0.9181, 0.9413], ["O", 0.3439, 0.8945, 0.6295], ["O", 0.2775, 0.0506, 0.8559], ["P", 0.5536, 0.8508, 0.821], ["P", 0.6087, 0.2275, 0.741], ["O", 0.4768, 0.4882, 0.6282], ["P", 0.8211, 0.9923, 0.9531], ["O", 0.4477, 0.7971, 0.7979], ["P", 0.9408, 0.4374, 0.8097], ["P", 0.7153, 0.1837, 0.6423], ["P", 0.1777, 0.4975, 0.9517], ["P", 0.4472, 0.582, 0.8507], ["O", 0.342, 0.4882, 0.6709], ["O", 0.8552, 0.8699, 0.7769], ["O", 0.0351, 0.4085, 0.6705], ["Sc", 0.1148, 0.7607, 0.6965], ["O", 0.1053, 0.1286, 0.7529], ["O", 0.1157, 0.864, 0.6227], ["O", 0.4515, 0.9382, 0.691], ["O", 0.3926, 0.2585, 0.7714], ["O", 0.2127, 0.9327, 0.6705], ["O", 0.0458, 0.5014, 0.9616], ["O", 0.3748, 0.5781, 0.7195], ["P", 0.7462, 0.8806, 0.7557], ["P", 0.0746, 0.4801, 0.7569], ["O", 0.6987, 0.8448, 0.6309], ["O", 0.5793, 0.2068, 0.8897], ["P", 0.7113, 0.8659, 0.8981], ["O", 0.9037, 0.0292, 0.82], ["O", 0.1691, 0.3616, 0.9629], ["P", 0.4821, 0.3378, 0.9524], ["O", 0.0622, 0.0282, 0.7029], ["O", 0.8144, 0.2813, 0.8731], ["O", 0.5581, 0.5687, 0.8363], ["O", 0.1964, 0.5051, 0.9203], ["O", 0.4736, 0.0926, 0.7302], ["P", 0.1159, 0.1714, 0.7224], ["O", 0.4794, 0.7414, 0.8468], ["P", 0.1545, 0.4591, 0.8471], ["O", 0.3711, 0.4738, 0.7687], ["O", 0.3041, 0.8067, 0.921], ["O", 0.345, 0.2212, 0.9646], ["P", 0.9196, 0.8892, 0.7038]]}, "definitions": "The barrier for holes is the channel's valence edge less the insulator's, and that for electrons is the insulator's conduction edge less the channel's. By our own rule, the glass's valence edge passes over one filled level for every 20 anions, which in oxides usually puts it 0.2 to 0.7 eV under the highest, and with nitrogen can put it further. Its conduction edge passes over up to as many empty levels that are spread over fewer than ten atoms.", "run_times": ["r²SCAN and HSE06 on the channel's crystal (4 atoms): 11 s on 16 vCPUs (Intel Xeon).", "melt, quench and vibrations of the glass with PET-MAD, 6 runs (109 atoms): 4,209 to 4,578 s each on 4 vCPUs (AMD EPYC).", "r²SCAN relaxation of the glass in the DFT code, 5 runs (109 atoms): 296 to 672 s each on 16 vCPUs (AMD EPYC, Intel Xeon).", "levels of the glass in the DFT code, once with HSE06 and twice with dielectric-dependent PBE0, 5 runs (109 atoms): 243 to 1,082 s each on 16 vCPUs (AMD EPYC, Intel Xeon).", "r²SCAN relaxation of the glass in the DFT code, with no result: 1,463 s on 16 vCPUs (AMD EPYC).", "melt and quench of the insulator on the channel with PET-MAD, 10 runs (292 atoms): 1,144 to 2,740 s each on 16 vCPUs (AMD EPYC).", "r²SCAN relaxation of the stack in the DFT code, 10 runs (382 atoms): 506 to 1,544 s each on 16 vCPUs (Intel Xeon)."]}